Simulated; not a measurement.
{"formula": "Hf10Ga3Sb3", "space_group": "P-62m", "property": "optical response and colour of a metal", "method": {"name": "r²SCAN", "program": "dft", "known_error": "In our tests on 21 metals, its reflectance near 633 nm missed the measured one by 4 percentage points in the median, but by 19 to 28 in copper, TiN and AuAl₂, and in an earlier test by 38 in VN."}, "notes": ["The spectrum is that of independent particles, without local fields or spin–orbit coupling. The free electrons' damping isn't calculated, but taken as 0.1 eV. The transitions between bands are smeared by 0.1 eV, and their lifetimes, which would smooth peaks and dips, are left out.", "A reflectance is a flat surface's at normal incidence, and the colour is that of its mirror reflection in daylight. They and ε are means over polarisations. The film is free-standing and has that mean ε, and the sunlight is AM1.5G. The sphere is far smaller than the wavelength, and a value for a range is a mean over photon energy.", "The lowest plasmon is taken as the first energy at which ε₁ rises through zero with an ε₂ under 2, or under 5 if that zero is sharp. The strongest peak of energy loss can lie far higher. Over 8 eV ε₁ often grazes zero, so the plasmon can be many eV wide, and another zero could have counted. Its energy hasn't been tested against measurement."], "structure": {"cell": {"a": 8.2, "c": 5.622}, "sites": [["Hf", "3f", 0.2513, 0, 0], ["Hf", "3g", 0.7572, 0, 0.5], ["Hf", "4h", "1/3", "2/3", 0.2428], ["Ga", "3f", 0.6124, 0, 0], ["Sb", "3g", 0.3969, 0, 0.5]], "relaxed_in": "r²SCAN", "starting_structure": "a calculated one, made by putting other elements into a structure from the Materials Project or the Crystallography Open Database and relaxing it with the learned potential PET-OMat"}, "values": {"unscreened_plasma_energy_of_free_electrons_eV": 2.66, "least_unscreened_plasma_energy_over_polarisations_eV": 2.25, "polarisation_of_plasmon_and_onset": "along c", "lowest_plasmon_eV": 18.09, "interband_onset_eV": null, "reflectance_percent": {"450 nm": 52, "550 nm": 51, "633 nm": 52, "650 nm": 53}, "permittivity_at_633_nm": {"ε1": 3.6, "ε2": 22}, "interband_ε2": {"0.5 eV": 46, "0.75 eV": 35, "1 eV": 24, "1.25 eV": 25, "1.5 eV": 24, "2 eV": 21, "3 eV": 12, "5 eV": 9.9}, "colour_CIELAB": {"L*": 77, "a*": 1, "b*": 0, "C*": 1}, "sunlight_absorbed_by_an_opaque_piece_percent": 47, "daylight_through_a_10_nm_film_percent": 23, "width_of_hyperbolic_range_eV": 0.0, "absorption_of_a_small_sphere_in_water_um2_per_um3": {"400 to 700 nm": 14, "700 to 1350 nm": 4.8}, "mean_interband_ε2_from_800_to_2500_nm": 29}, "ground_state": {"method": "r²SCAN", "program": "dft", "energy_above_hull_meV_per_atom": 34, "magnetic_order": "none"}, "notes_on_the_results": {"notes": ["The free electrons' plasma energy is 2.66 eV (2.3 across c and 3.3 along c). The plasmon is given for light polarised along c, where the crystal conducts best. That polarisation's ε₁ first rises through zero at 1.06 eV, but with an ε₂ of 23 that is too damped to count as a plasmon. The lowest zero that is sharp, or has little loss, is the plasmon at 18.09 eV.", "For light polarised along c, the ε₂ of the transitions between bands is already over 1 at 0.3 eV, the lowest energy that is looked at, so no onset is given. A clear window, in which it stays under 1 just above the plasmon, is looked for only where the plasmon lies under 5 eV.", "At 633 nm, depending on the polarisation, it reflects 50% across c and 58% along c, a contrast of 8 points.", "The absorption of a small sphere of it in water has no strong, clear peak between 0.5 and 5 eV, but rises to 41 μm² per μm³ by 5 eV. The sphere's plasmon needs ε₁ near −3.5 and a small ε₂.", "From 0.52 eV to 1.06 eV, ε₁ is negative for one polarisation and positive for another, and that is the widest of several such stretches. But to count as hyperbolic it has to be larger in size than ε₂ in both, and no such range is 0.05 eV wide. Within that stretch it comes nearest at 0.89 eV, where ε is 12 + 27i across c and −14 + 31i along c."]}, "run_times": {"this_property": ["r²SCAN single point with independent-particle optics (16 atoms, 216 k-points, 318 bands, k·p interpolation between the k-points): 7.8 min on 4 vCPUs (Intel Xeon)."]}}